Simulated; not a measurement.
{"what": "The passage of one Al atom through monolayer 1H-MoSe₂ with one Mo vacancy.", "series": ["Metals through monolayer 1H-MoSe₂ with one Mo vacancy (the metal changes)", "Al through openings in monolayer 1H-MoSe₂ (the opening changes)", "Al through sheets with one metal vacancy (the sheet changes)"], "method": "Plane-wave PAW DFT in our DFT code, with a smooth cutoff about 450 eV, Gaussian smearing of 0.01 eV, a dipole correction and a search for lower electronic states at each minimum and top. Structures, and every value that names no other method, are from r²SCAN+rVV10 on Γ alone, at its own lattice constant. The values of HSE06+rVV10, rev-vdW-DF2, RPBE are single points at those structures, and not their own minima or saddles. HSE06's rVV10 has our DFT code's own fitted damping. RPBE has no dispersion. Each value under energies includes the change that r²SCAN+rVV10 gave on a Γ-centred 3×3 k-mesh. The periodic cell is neutral, with one guest, and the sheet free-standing, with no substrate, metal film or field. Energies are static, with no zero-point or thermal terms, and with collinear spin and no spin–orbit coupling.", "search": "The learned potential PET-MAD-S 1.6 proposed the structures: it dropped the atom on up to ten spots of each face (or of one, where they're alike) and put it at 16 random places in the sheet, all within 2.5 Å of the defect's middle. The minima and tops given here were then relaxed in r²SCAN+rVV10, with every atom free and the cell fixed, the tops by a climbing elastic band. The atom was also dropped into the widest channel in r²SCAN+rVV10 itself. The path is the lowest over all those hops, which may be joined through copies by symmetry. Hops that looked far lower than the highest weren't climbed. No path was tried on which the atom stays behind in place of one of the sheet's, so a lower route may exist.", "lab_check": "The barriers are unchecked, as we found no measured one for a metal's passage through a known opening. Against related measurements, mostly on supported sheets or bulk crystals, r²SCAN+rVV10 missed two of our marks. Taking a top under the free atom's energy plus 0.3 eV as passable, it gave 4 of 5 reported outcomes (3 of them inferred with DFT's help), but not the only one that was blocked, Au at bilayer silica. For K on graphene it gave a binding 46% (0.46 eV) stronger, and a height just over 7% lower, than those on graphite, against marks of 25% and 7%. It met our marks on 6 bond lengths in graphene's holes (1.2% off on average; 4 are EXAFS fits of N-doped carbon powders) and on adatoms' sites and magnetism (5 of 6 right, but not Co's site).", "known_errors": "The search can miss a lower path or minimum. A second one, with other random starts and twice the effort, moved 5 of 58 random cases' barriers by over 0.1 eV: one down by 0.4 eV (53%), and four up by 8 to 14%. Another learned potential led DFT to a barrier over 0.1 eV lower in 2 of 27 (by 4 to 5%), and to such a deeper minimum in 1 of 28 (by 7% of its binding). Cells about twice as large moved 10 barriers by 0.05 eV on average (1.5% of their mean, but 45% of the smallest), and their binding energies by up to 7%, though the cases that depend most on the k-mesh weren't among them. In 4 cases VASP, on the same structures, differed by up to 0.02 eV in the barrier (at most 8%) and up to 0.13 eV in the binding energy (29% of that one).", "definitions": "A minimum counts if the guest has pulled none of the sheet's atoms from its place and lies within 3.3 Å of the defect's axis, or else only where no other was found. A landing is the lowest such one that an atom dropped from that side relaxed into, which can lie within the sheet, or at which the proposed paths stopped at over 2.2 Å from the middle on that side, if the way from there has the same top. A barrier is the path's top over that landing, so it leaves out the energy to get away again afterwards. The binding energy is the free atom's and the empty sheet's, less that of the deepest minimum that counts, which needn't lie on the path. A height is over the sheet's middle plane, as that lies about the atom. The solid metal is fcc Al.", "empty_sheet": {"cell": "Mo26Se54", "unstrained_lattice_constant_A": 3.304, "faces_are_alike": true, "widest_straight_channel_radius_to_the_nuclei_A": 1.9, "cell_moment_muB": {"r²SCAN+rVV10": 4.0, "HSE06+rVV10": 4.0, "rev-vdW-DF2": 4.0, "RPBE": 4.0}, "highest_filled_and_lowest_empty_level_from_the_upper_vacuum_eV": {"r²SCAN+rVV10": [-5.33, -4.96], "HSE06+rVV10": [-5.62, -4.79]}, "about": "This is the lowest form that was found from starts near the plain cut. One whose atoms have hopped to other sites could be lower.", "largest_move_as_the_opening_relaxed_A": 0.11}, "free_atom_moment_muB": {"r²SCAN+rVV10": 1.0, "HSE06+rVV10": 1.0, "rev-vdW-DF2": 1.0, "RPBE": 1.0}, "outcome": "From above the atom relaxes as far as it does from below, so no barrier was found on the way in. What holds it back is the depth of its minimum. In r²SCAN+rVV10 the opening holds the atom 5.8 eV more tightly than the perfect sheet does, so getting away costs more than passing.", "energies": {"barrier_from_above_eV": {"r²SCAN+rVV10": 0.0}, "binding_energy_eV": {"r²SCAN+rVV10": 7.18, "HSE06+rVV10": 7.64, "rev-vdW-DF2": 6.41, "RPBE": 6.04}, "deepest_minimum_over_the_solid_metal_eV": {"r²SCAN+rVV10": -3.44}, "deepest_minimum_over_an_adatom_on_the_perfect_sheet_eV": {"r²SCAN+rVV10": -5.81, "HSE06+rVV10": -6.15, "rev-vdW-DF2": -5.14, "RPBE": -5.26}}, "agreement": {"binding_energy": "The 4 functionals span 1.60 eV (22% of r²SCAN+rVV10's value), and agree on the sign."}, "landing_from_above": {"height_A": 0.0, "nearest_neighbours_A": {"Se": [2.55, 2.55, 2.55, 2.55, 2.55, 2.55]}, "guest_hirshfeld_moment_muB": 0.07, "guest_bader_charge_e": 2.26, "largest_move_of_a_sheet_atom_A": 0.15, "cell_moment_muB": {"r²SCAN+rVV10": 3.0, "HSE06+rVV10": 3.0, "rev-vdW-DF2": 3.0, "RPBE": 3.0}, "highest_filled_and_lowest_empty_level_from_the_upper_vacuum_eV": {"r²SCAN+rVV10": [-5.48, -4.86], "HSE06+rVV10": [-5.74, -4.67]}}, "structures": {"about": "Cartesian positions in Å, from r²SCAN+rVV10, of the guest and of 24 of the sheet's atoms about its way.", "cell": [[14.866, 8.583, 0.0], [-14.866, 8.583, 0.0], [0.0, 0.0, 17.0]], "empty": ["Mo 3.31 0.01 0.00", "Se 4.94 -0.96 1.66", "Se 4.94 -0.96 -1.66", "Se -3.25 1.88 1.64", "Se -3.25 1.88 -1.64", "Se 1.57 -0.91 1.59", "Se 1.57 -0.91 -1.59", "Mo -1.61 2.92 0.00", "Se 0.03 1.91 1.59", "Se 0.03 1.91 -1.59", "Mo 1.69 2.92 0.00", "Se 3.31 1.91 1.66", "Se 3.31 1.91 -1.66", "Mo -1.68 -2.93 0.00", "Se 0.00 -3.82 1.66", "Se 0.00 -3.82 -1.66", "Mo 1.65 -2.88 0.00", "Se 3.30 -3.80 1.66", "Se 3.30 -3.80 -1.66", "Se -4.98 -0.98 1.67", "Se -4.98 -0.98 -1.67", "Mo -3.33 -0.07 0.00", "Se -1.64 -0.98 1.59", "Se -1.64 -0.98 -1.59"], "landing_from_above": ["Al 0.00 0.00 0.00", "Mo 3.40 -0.03 0.00", "Se 5.00 -0.97 1.68", "Se 5.00 -0.97 -1.68", "Se -3.30 1.90 1.65", "Se -3.30 1.90 -1.64", "Se 1.70 -0.98 1.63", "Se 1.70 -0.98 -1.63", "Mo -1.68 2.96 0.00", "Se 0.00 1.96 1.63", "Se 0.00 1.96 -1.63", "Mo 1.68 2.96 0.00", "Se 3.30 1.90 1.64", "Se 3.30 1.90 -1.65", "Mo -1.72 -2.93 0.00", "Se 0.00 -3.81 1.64", "Se 0.00 -3.81 -1.65", "Mo 1.72 -2.93 0.00", "Se 3.34 -3.84 1.68", "Se 3.34 -3.84 -1.68", "Se -5.00 -0.97 1.68", "Se -5.00 -0.97 -1.68", "Mo -3.40 -0.03 0.00", "Se -1.70 -0.98 1.63", "Se -1.70 -0.98 -1.63"]}, "run_times": ["relaxation with r²SCAN+rVV10 in our DFT code (3 atoms): 7 s on 8 vCPUs (AMD EPYC).", "starting structures, relaxed by the learned potential PET-MAD-S 1.6 (80 atoms): 45 s on 4 vCPUs (AMD EPYC).", "r²SCAN+rVV10 relaxations in our DFT code, with searches for lower electronic states, 25 runs (80 to 81 atoms): 198 to 783 s each on 16 vCPUs (AMD EPYC).", "a search for resting places and paths, by the learned potential PET-MAD-S 1.6 (81 atoms): 175 s on 8 vCPUs (AMD EPYC).", "single points in our DFT code, with searches for lower electronic states, by r²SCAN+rVV10, rev-vdW-DF2, RPBE, 3 runs (1 to 81 atoms): 148 to 1,896 s each on 16 vCPUs (AMD EPYC, Intel Xeon).", "HSE06+rVV10 single point in our DFT code, started from r²SCAN+rVV10's, with searches for lower electronic states, 3 runs (1 to 81 atoms): 21 to 81 s each on one H200.", "r²SCAN+rVV10 relaxation of the solid metal in our DFT code (1 atoms): 6 s on 8 vCPUs (AMD EPYC)."]}